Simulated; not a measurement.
{"fragment": "AlH(N(CH3)3)", "formula": "AlC3H10N", "face": "RuAl(100)", "about": "Part of a network of reactions for the thermal atomic layer deposition of RuAl on itself. The slab was cut from the crystal at rev-vdW-DF2's lattice (a = 2.993 Å), and is 8.8 Å thick, with its lowest 57% of atoms held and Al outermost. In rev-vdW-DF2 it had the lowest surface energy of 8 endings of 5 low-index faces that aren't polar, each in its smallest cell, at chemical potentials midway between those of the film's equilibria with its two neighbouring solids. In rev-vdW-DF2's tests of this slab with Cl, CO and an adatom, a finer k-mesh than the energies' moved an energy of adsorption by up to 0.02 eV (0.9%), a wider cell (where the site was the same) by 0.02 eV (0.9%), and more held layers by 0.02 eV (1.2%), where the percentages are of those energies' mean size.", "method": "Plane-wave PAW DFT. rev-vdW-DF2 made the structures and vibrations, from starts that learned potentials proposed, and r²SCAN+rVV10, optB88-vdW and RPBE are single points on those structures. optB88-vdW is close kin to rev-vdW-DF2, so their agreement shows little, and RPBE has no dispersion, so it binds large fragments too weakly. A star marks what is adsorbed. Each fragment is alone in its cell on a clean face, where a film that grows is crowded and rough. Energies are electronic, with no zero-point energy unless they say so. The slab is Al48Ru36, with its lowest 48 atoms held, in a cell of 1.07 nm² by 27.5 Å, with a dipole correction. Its k-mesh is 2×2 shifted for structures and 3×3 for energies, which are extrapolated from a Gaussian smearing of 0.2 eV. Each energy had a search for lower electronic states. rev-vdW-DF2's also tested for a magnet, and the other methods have spin only where it found one. Free molecules and solids were relaxed in rev-vdW-DF2 too, in cells and meshes of their own, and each method has one cutoff for them and the slab. Atoms count as bonded within 1.22 times the sum of their covalent radii plus 0.1 Å, and hollows of different stacking aren't told apart. Wavenumbers are with the slab held still, so by the reduced mass the stretch of a bond to one of its atoms is too low, by up to about half where that atom is much the lighter.", "search": "The learned potential PET-MAD relaxed 112 starts, which were made by docking it at random sites. It then tried 96 changes to the lowest. Another learned potential relaxed 144 more starts. DFT relaxed 4 of the proposed structures.", "known_errors": ["Against 9 binding energies of H, O and small molecules on Ru, Rh and Ir, derived from measurements, the mean absolute error was 0.33 eV (29% of the mean size) in rev-vdW-DF2, 0.49 (43%) in r²SCAN+rVV10, 0.33 (29%) in optB88-vdW and 0.29 (25%) in RPBE. In rev-vdW-DF2, all of them were too strong. RPBE's error is mostly that of NH₃ and two alkanes, which it binds too weakly or not at all. In rev-vdW-DF2, 7 differences between them of over 0.2 eV (0.61 on average) were 25% off, and 100% had the right sign. So rev-vdW-DF2 missed our pass mark (0.2 eV and 25%, with differences under 50% off and 85% right in sign). Trends between faces are barely tested. No measured case had a halogen, a precursor or a large ligand, or was on Mo or a compound.", "In all 26 whole reactions that were checked against tabulated enthalpies (of metal halides, carbonyls and RuO₄), all four methods put the way from the gaseous precursor to the film too far uphill, by a mean 1.6 to 1.9 eV a molecule (47% to 57% of the mean size). Their spread doesn't show this error, and how it's shared among the steps is unknown.", "A random 75 early fragments were searched again, about three times as hard and from another seed. In rev-vdW-DF2 that found a state over 0.1 eV lower (3% of a mean formation energy) in 6 of them, by at most 0.8 eV. The larger ones among them had had about 50 to 65 starts on PET-MAD, where later ones have 112."], "first_starts_that_became_something_else_on_PET-MAD": {"Al(N(CH3)3)* + H*": 3}, "formation_energy_eV": {"reaction": "Al(solid) + 3 CH4(g) + NH3(g) → AlH(N(CH3)3)* + 2.5 H2(g)", "rev-vdW-DF2": 2.2, "r²SCAN+rVV10": 2.56, "optB88-vdW": 2.05, "RPBE": 3.53, "range": "1.48 eV, 57% of their mean size (0.51 eV without RPBE)", "signs": "agree"}, "in_rev-vdW-DF2": {"bonded": "Al to 4 Al and 1 Ru; H to 1 Al", "bonds_to_the_slab_Å": {"Al1–Al(s)": [2.52, 2.67, 2.93, 3.07], "Al1–Ru(s)": [2.93], "H15–Al(s)": [1.79]}, "own_bonds_Å": {"Al1–N6": 2.17, "C2–N6": 1.48, "N6–C7": 1.48, "N6–C11": 1.48, "Al1–H15": 1.75}, "bader_charge_e": -0.4, "bader_charges_e": {"Al1": 0.59, "C2": 0.28, "N6": -1.11, "C7": 0.28, "C11": 0.28}, "work_function_eV": {"clean": 3.36, "with_it": 2.46}, "d_band_centre_of_the_bonded_atoms_when_clean_eV": -1.24, "largest_move_of_a_slab_atom_Å": 0.22, "wavenumbers_cm-1": "43 54 61 95 108 160 215 246 256 288 297 313 413 414 459 617 794 985 987 1032 1074 1076 1174 1199 1225 1234 1267 1384 1385 1417 1421 1426 1430 1446 1448 1456 2897 2908 2913 2966 2985 3002 3016 3023 3036", "poses_and_their_eV_above_it_on_the_structures_mesh": [["Al to 4 Al and 1 Ru; H to 1 Al", 0.0], ["Al to 4 Al; H to 1 Al", 0.03]], "structure_Å": "Al1 0.00 0.00 1.78; C2 -0.52 0.11 4.65; H3 0.52 -0.24 4.67; H4 -0.52 1.20 4.51; H5 -1.03 -0.15 5.59; N6 -1.21 -0.53 3.50; C7 -2.61 -0.03 3.44; H8 -3.12 -0.21 4.40; H9 -3.15 -0.55 2.64; H10 -2.60 1.05 3.22; C11 -1.22 -2.00 3.68; H12 -1.73 -2.27 4.62; H13 -0.18 -2.36 3.70; H14 -1.74 -2.46 2.83; H15 -0.65 1.62 1.88; Ru(s) -0.29 -0.21 -1.13; Al(s) -0.77 1.94 0.12; Al(s) 1.92 0.15 0.16; Al(s) -2.40 -0.64 -0.02; Al(s) 0.17 -2.33 0.02"}, "run_times": ["a search for a fragment's poses with the learned potential PET-MAD (99 atoms): 628 s on 16 vCPUs (AMD EPYC).", "relaxations with a learned potential, and not DFT (99 atoms): 23 s on one shared H100.", "rev-vdW-DF2 relaxation of a slab, 5 runs (84 to 99 atoms): 28 to 526 s each on 16 vCPUs (AMD EPYC).", "rev-vdW-DF2 single point on a slab, with a search for lower electronic states, 4 runs (84 to 99 atoms): 16 to 330 s each on 16 vCPUs (AMD EPYC).", "r²SCAN+rVV10 single point on a slab, with a search for lower electronic states, 2 runs (84 to 99 atoms): 105 to 222 s each on 16 vCPUs (AMD EPYC).", "optB88-vdW single point on a slab, with a search for lower electronic states, 2 runs (84 to 99 atoms): 30 to 55 s each on 16 vCPUs (AMD EPYC).", "RPBE single point on a slab, with a search for lower electronic states, 2 runs (84 to 99 atoms): 25 to 53 s each on 16 vCPUs (AMD EPYC).", "rev-vdW-DF2 force constants of an adsorbate by finite differences in the DFT code, 3 runs (99 atoms): 503 to 632 s each on 16 vCPUs (AMD EPYC)."]}